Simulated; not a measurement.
{"film": "amorphous Ga–Zn oxide (Ga:Zn = 1:1)", "defect": "one H in an oxygen vacancy", "method": "Plane-wave PAW DFT in VASP 6.6.1, with the potentials In_d, Ga_d_GW, Zn, O and H, at 450 eV, in a periodic amorphous cell of about 72 metal atoms, made self-consistent at the one k-point (¼, ¼, ¼). Each run begins with a rough one in PBEsol, which in a charged cell gives a BRMIX warning, as it starts from neutral atoms. Every run is a single point at a structure that r²SCAN relaxed in our DFT code, in a cell that a learned potential had quenched. A defect's structure is a minimum from a search about one site. It needn't be the lowest there, nor its charge the stable one. The cell has one defect for about 100 O, and a uniform background cancels any charge. Its O are matched to the perfect film's by the least movement, which also names any vacant site, and a distance from the defect is from the nearest of that site and its H. r²SCAN and LAK are meta-GGAs, and HSE06 is a screened hybrid. A quadrupole coupling, as NMR sees it, is C_Q = eQV_zz/h, where V_zz is the largest principal value in size of the electric field gradient at the nucleus, with the atoms at rest and no spin. η is that tensor's asymmetry, from 0 to 1, and near 1 the sign of C_Q means little. Q is 2.85783 for ²H, −25.58 for ¹⁷O, 772 for ¹¹⁵In, 107 for ⁷¹Ga and 122 for ⁶⁷Zn, in mb (Pyykkö, Mol. Phys. 116, 1328, 2018), the last good to 8%. The cores are frozen, so their polarisation is left out. The atoms described are any H, any hydroxyl's O, the nearest metal to any H on metal and, where electrons are trapped, the nearby metal or pair of metals whose spheres gain most s electrons in r²SCAN. Beside an H, those must also match the metals that hold the electrons in our DFT code. If that leaves no O or no metal, the most changed one is added, which is that within 4 Å whose 1s level the defect moves most, up or down. In, Ga and Zn count as bonded to O within 2.65, 2.35 and 2.5 Å, and to H within 2.45, 2.2 and 2.25, and H to O within 1.3.", "film's_making": "The film is modelled by 8 cubic, periodic and stoichiometric cells of 162 atoms, with no surface and no hydrogen of their own. A learned potential cooled each from a melt, at 10 K/ps from 1,900 to 700 K, at no pressure. r²SCAN relaxed the cells to zero pressure, though a cube keeps a shear stress of about 1 GPa, and aged them: it put a vacancy (neutral, and +2) or a proton at each O, or a hydride beside each metal atom, relaxed, undid that and relaxed again, and kept any form that was over 0.04 eV lower with no O–O or metal–metal bond. A wider search can still find lower ones. A sputtered or ALD film isn't made so, and its structure may differ.", "known_errors": "Against PySCF's r²SCAN with all electrons in 11 small molecules, the gradients at In, Ga and Zn were on average 10 to 12% too small with the usual potentials, and 2 to 4% with semicore ones, which free the next s and p shells. With either they were about 4% too small at O, and 3% too large at H. In four cells of amorphous InGaZnO₄, semicore potentials raised In's by 10%, Ga's by 9% and Zn's by 4%. No value here is corrected for that. In five defects' cells with the usual potentials, a cutoff of 600 eV or four k-points moved an element's in r²SCAN by under 1% on average. No larger cell was tried, and no second code has repeated a film.", "lab_check": "Against seven measured couplings of Zn, Ga and O in crystalline oxides and hydroxides, r²SCAN's median miss was 20%, which misses our bar of 15%, LAK's 20% and HSE06's 18%. r²SCAN's were 20 to 26% too small at three Ga, 43% at the one Zn, and up to 17% too large at three O. With semicore potentials, which we tried afterwards, its median miss was 18%. We found none at In or H, or in a film.", "series": "Quadrupole couplings: single H atoms in oxygen vacancies in amorphous Ga–Zn oxide (Ga:Zn = 1:1)", "cell": {"name": "cell 7, site 116", "atoms_with_no_defect": "Ga36 Zn36 O90", "side_Å": 12.69, "film's_density_g/cm³": 5.17}, "charge": "−1", "hydrogen_is": "H on metal", "metals_about_the_vacant_site_in_the_perfect_film": "Ga2Zn", "atoms_within_4_Å_of_the_defect_or_described_below,_by_their_numbers_in_this_cell,_xyz_in_Å": "the vacant site: -1.20 0.80 0.13; H 161: 0.00 0.00 0.00; Ga 8: -0.63 0.90 1.22; Zn 60: -0.75 -0.63 -1.41; Ga 9: -2.51 2.01 0.03; O 90: 0.82 -1.86 -1.34; O 76: 2.02 -0.61 1.39; O 156: -0.79 -0.56 2.52; Ga 24: 2.10 -1.71 -0.01; O 102: -0.16 0.76 -2.62; O 138: -2.64 2.28 -1.85; O 74: 0.74 1.97 1.96; O 125: -2.67 -1.25 -1.56; O 126: -4.28 1.36 0.33; O 154: -1.25 -2.87 0.22; O 97: -2.84 3.62 1.05; Ga 12: -1.19 2.21 -3.01; Zn 57: 1.20 -1.11 3.06; Zn 47: 2.51 1.16 2.11; O 122: -1.50 2.00 3.40; Zn 45: -0.88 -2.64 2.13; Ga 5: -0.17 -3.45 -1.23; Ga 35: -3.04 -2.42 -0.11; Ga 18: -1.94 0.26 3.83; Zn 46: -4.66 0.06 1.77; O 123: 2.73 -0.06 -2.88", "about_this_form": ["Its H is bonded as at charge +1, and metals nearby trap the two further electrons. Except in Ga-rich films with no In, such forms nearly always lie over their site's form at +1 in HSE06, even with the Fermi level at the conduction edge."], "nuclei": [{"nucleus": "²H of atom 161", "is": "an H on metal", "neighbours_(and_how_many_O_each_metal_has)": "Ga at 1.64 Å (2 O), Zn at 1.72 Å (3 O); nearest O at 2.44 and 2.52 Å", "C_Q_MHz": {"r²SCAN": 0.078, "LAK": 0.081, "HSE06": 0.08}, "η": {"r²SCAN": 0.27, "LAK": 0.27, "HSE06": 0.28}}, {"nucleus": "¹⁷O of atom 76", "is": "the most changed O within 4 Å", "neighbours_(and_how_many_O_each_metal_has)": "Ga at 1.79 Å (4 O), Zn at 1.92 Å (4 O), Zn at 1.97 Å (4 O)", "from_the_defect_Å": 2.52, "in_the_perfect_film": "Ga at 1.84 Å (4 O), Zn at 2.01 Å (4 O), Zn at 2.04 Å (4 O), Ga at 2.22 Å (5 O)", "moved_from_there_Å": 0.49, "in_the_perfect_film_in_r²SCAN": {"C_Q_MHz": -4.09, "η": 0.32}, "C_Q_MHz": {"r²SCAN": -6.3, "LAK": -6.04, "HSE06": -6.45}, "η": {"r²SCAN": 0.95, "LAK": 0.95, "HSE06": 0.93}}, {"nucleus": "⁷¹Ga of atom 8", "is": "a metal with a share of the trapped electrons", "neighbours": "O at 1.89 and 1.96 Å; H at 1.64 Å; nearest metal Ga at 2.49 Å", "from_the_defect_Å": 1.23, "in_the_perfect_film": "O at 1.83, 1.86, 1.89, 1.99 and 2.22 Å; nearest metal Ga at 2.87 Å", "moved_from_there_Å": 0.61, "s_electrons_gained_in_r²SCAN": 0.11, "in_the_perfect_film_in_r²SCAN": {"C_Q_MHz": 22.9, "η": 0.31}, "C_Q_MHz": {"r²SCAN": 19.1, "LAK": 19.8, "HSE06": 19.6}, "η": {"r²SCAN": 0.7, "LAK": 0.78, "HSE06": 0.75}}, {"nucleus": "⁷¹Ga of atom 9", "is": "a metal with a share of the trapped electrons", "neighbours": "O at 1.91, 1.91 and 1.94 Å; nearest metal Ga at 2.49 Å", "from_the_defect_Å": 1.78, "in_the_perfect_film": "O at 1.84, 1.84, 1.86 and 1.87 Å; nearest metal Zn at 3.13 Å", "moved_from_there_Å": 0.25, "s_electrons_gained_in_r²SCAN": 0.12, "in_the_perfect_film_in_r²SCAN": {"C_Q_MHz": 7.3, "η": 0.37}, "C_Q_MHz": {"r²SCAN": -21.6, "LAK": -22.9, "HSE06": -22.7}, "η": {"r²SCAN": 0.49, "LAK": 0.45, "HSE06": 0.48}}], "other_atoms_within_4_Å": {"columns": "the atom (and its neighbours), its distance from the defect in Å, C_Q in MHz in the perfect film in r²SCAN, the same here in r²SCAN, LAK and HSE06, and η here in r²SCAN", "rows": ["Zn 60 (3 O and 1 H, was 4 O) 1.72 9.7 15.8 16.0 15.8 0.16", "O 90 (Ga2Zn) 2.44 4.54 3.65 3.47 3.77 0.92", "O 156 (Ga2Zn2) 2.70 2.63 2.92 2.74 3.10 0.45", "Ga 24 (4 O) 2.71 24.5 -23.7 -23.8 -24.9 0.96", "O 102 (Ga2Zn) 2.73 5.21 5.32 4.88 5.54 0.14", "O 138 (Ga2Zn) 2.86 5.01 5.12 4.78 5.30 0.74", "O 74 (Ga2Zn) 2.88 4.09 4.84 4.44 5.02 0.57", "O 125 (Ga2Zn) 3.04 6.23 6.41 6.05 6.57 0.31", "O 126 (GaZn3) 3.13 2.34 2.34 2.17 2.46 0.16", "O 154 (Ga2Zn) 3.14 6.41 6.20 5.86 6.33 0.44", "O 97 (Ga2Zn2, was Ga2Zn) 3.39 4.84 3.06 2.83 3.23 0.79", "Ga 12 (4 O) 3.45 -9.8 12.1 12.1 12.4 0.48", "Zn 57 (4 O) 3.47 21.1 -18.9 19.3 -19.7 0.99", "Zn 47 (4 O) 3.47 20.5 13.9 14.1 14.4 0.83", "O 122 (Ga3) 3.49 4.03 4.21 4.02 4.36 0.89", "Zn 45 (4 O) 3.50 17.1 18.7 19.0 19.2 0.32", "Ga 5 (4 O) 3.66 -19.3 -20.2 -20.2 -21.2 0.55", "Ga 35 (4 O) 3.71 14.9 15.4 15.4 16.0 0.64", "Ga 18 (4 O) 3.81 22.7 14.7 14.9 15.1 0.19", "Zn 46 (4 O) 3.89 25.7 25.5 26.0 25.8 0.59", "O 123 (Ga2Zn) 3.97 5.78 5.72 5.34 5.88 0.09"]}, "run_times": ["r²SCAN ground state, with core levels and field gradients, in VASP, 2 runs (162 atoms): 645 to 921 s each on 16 vCPUs (AMD EPYC).", "LAK ground state, with core levels and field gradients, in VASP (162 atoms): 514 s on 16 vCPUs (AMD EPYC).", "HSE06 ground state, with core levels and field gradients, in VASP (162 atoms): 2,212 s on 16 vCPUs (AMD EPYC)."]}